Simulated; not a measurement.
{"formula": "Tl2Cd(TeO3)2", "space_group": "C2/m", "property": "refractive index and optical absorption", "method": {"name": "r²SCAN+rVV10 by independent particles, moved to HSE06's gap, without excitons, local fields, phonons or spin–orbit coupling", "program": "dft", "known_error": "In our tests on 54 crystals with direct gaps over 1.2 eV, it missed the refractive index measured below the gap by 3% on average, while Abbe numbers were about a quarter too high, and absorption near the edge was often only half the measured."}, "notes": ["Local fields would lower the index and the absorption most for light polarised perpendicular to its layers. In our tests on four layered semiconductors, that index less the one within the layers was 0.2 to 0.6 too high, so a large birefringence may be half the real one, and a small one many times too small or of the wrong sign. If p, d or f levels of Tl and Te form a band edge, spin–orbit coupling mixes them, which can brighten a weak or forbidden transition, though not one that parity forbids, and can shrink the spread between polarisations.", "The onsets share the error of HSE06's gap. In our tests on 150 semiconductors to which it gave 1 to 4 eV, HSE06 missed the measured gap by 0.3 eV on average, and was up to about 1 eV too narrow in ionic ones.", "Coordinates of k are in the reciprocal axes of the conventional cell.", "The remaining notes are on the crystal's structure and ground state.", "The gap of an oxide of Zn, Cd, In or tetravalent Sn in r²SCAN+rVV10 is often half the real one."], "caution": "Some of these results are doubtful; see the notes after them.", "structure": {"cell": {"a": 9.256, "b": 6.195, "c": 7.313, "beta": 109.64}, "sites": [["Tl", "4i", 0.205, 0, 0.6388], ["Cd", "2a", 0, 0, 0], ["Te", "4i", 0.4019, 0, 0.2374], ["O", "4i", 0.247, 0, -0.0028], ["O", "8j", 0.0324, 0.2719, 0.2291]], "relaxed_in": "r²SCAN+rVV10", "starting_structure": "a calculated one from the Alexandria database"}, "values": {"refractive_index_at_long_wavelengths": 2.24, "electronic_permittivity": 5.0, "refractive_index_at_589_nm": 2.36, "refractive_index_at_589_nm_by_polarisation": {"at 20° from c": 2.25, "at 40° from a": 2.4, "along b": 2.43}, "birefringence_at_long_wavelengths": 0.139, "birefringence_at_589_nm": 0.174, "abbe_number": null, "onset_of_direct_absorption_at_1_per_μm_eV": 2.96, "onset_above_band_gap_eV": 0.61, "onset_of_direct_absorption_at_10_per_μm_eV": 3.73, "direct_absorption_at_589_nm_per_μm": 0, "efficiency_of_an_ideal_solar_cell_0.5_μm_thick_by_direct_absorption_percent": 4.4}, "ground_state": {"method": "r²SCAN+rVV10", "program": "dft", "energy_above_hull_meV_per_atom": 85, "magnetic_order": "none"}, "notes_on_the_results": {"notes": ["Every transition is moved up by 0.54 eV, which makes the least direct gap 2.74 eV, as in HSE06. The band gap in HSE06 is 2.35 eV, and without phonons nothing is absorbed between the two.", "The transition across r²SCAN+rVV10's least direct gap, at the zone-boundary point k = (1, 0, −0.5), is forbidden or nearly so: its Kane energy 2|p|²/m is under 0.01 eV. The first transition at that point whose mean Kane energy is 1 eV or more lies 0.68 eV higher.", "Some polarisation reaches 1 per μm at 2.79 eV, and at 3.50 eV all of them do, a spread of 0.71 eV. The first polarisation lies along b and the last at 9° from a, 90° apart.", "Up to 10 eV, the mean ε₂, smoothed by 0.1 eV, has a peak of 6.0 at 5.6 eV.", "The mean index rises by 0.1117 from 656 to 486 nm, for an Abbe number of 12.2, which doesn't count, since the crystal absorbs at or near those wavelengths.", "Sunlight (AM1.5G) offers 8.2 mA/cm² above the band gap of 2.35 eV, of which a film 500 nm thick on a mirror, with no reflection at its front, absorbs 2.4 by direct transitions. With only the radiative loss of a perfect absorber with that gap, a film's efficiency would be 4.4%. With so indirect a gap a real film also absorbs with a phonon's help, as silicon does, and could be far more efficient.", "Spin–orbit coupling, which is left out, narrows the least direct gap by 0.08 eV, and may move the onsets by as much."]}, "run_times": {"this_property": ["HSE06 single point with band energies (11 atoms, 48 k-points, bands at 5 k-points): 23 s on 16 vCPUs (Intel Xeon).", "r²SCAN+rVV10 single point with independent-particle optics (11 atoms, 84 k-points, 42-point k-mesh for the optics, 97 bands, k·p interpolation between the k-points): 58 s on 4 vCPUs (Intel Xeon).", "r²SCAN+rVV10 single point with independent-particle optics (11 atoms, 84 k-points, 1 k-point for the optics, 18 empty bands): 36 s on 4 vCPUs (Intel Xeon).", "Together these used 12 vCPU-minutes."]}}